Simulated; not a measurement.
{"formula": "BaMoO3(SeO3)", "space_group": "P2_1/c", "property": "lattice thermal conductivity", "of": {"temperature_K": 600}, "method": {"name": "the phonons' Boltzmann equation with three-phonon, four-phonon and isotope scattering, and wave-like tunnelling between branches, on forces from r²SCAN", "program": "The DFT code, phono3py 4.13 and FourPhonon 1.3, with our own scripts for the force constants", "known_error": "In our tests near 300 K, some in PBEsol, crystals that were too anharmonic for this method or had imaginary modes came out at 0.3 to 4 times the measured value."}, "notes": ["The crystal is taken as perfectly ordered, and any mixing of its elements on one kind of site, as in a solid solution, would usually lower the conductivity, and greatly if their masses differ widely.", "Wavevectors q are in the reciprocal axes of the conventional cell.", "The remaining notes are on the crystal's structure and ground state.", "In a wide-gap oxide of Ti, V, Nb, Ta, Mo or W, the gap in r²SCAN is typically 0 to 15% below the measured edge of absorption, by our tests."], "caution": "Some of these results are doubtful; see the notes after them.", "structure": {"cell": {"a": 6.274, "b": 10.217, "c": 8.399, "beta": 95.21}, "sites": [["Ba", "4e", 0.2335, 0.1906, 0.0124], ["Mo", "4e", 0.2731, 0.5793, 0.2319], ["Se", "4e", 0.2084, 0.6025, 0.8243], ["O", "4e", 0.0611, 0.0173, 0.2254], ["O", "4e", 0.0834, 0.7388, 0.7409], ["O", "4e", 0.1058, 0.6137, 0.0043], ["O", "4e", 0.3114, 0.088, 0.6982], ["O", "4e", 0.3163, 0.5894, 0.4414], ["O", "4e", 0.4927, 0.153, 0.3258]], "relaxed_in": "r²SCAN", "starting_structure": "a calculated one from the Materials Project"}, "values": {"conductivity_W_per_m_K": null}, "ground_state": {"method": "r²SCAN", "program": "dft", "energy_above_hull_meV_per_atom": 0, "magnetic_order": "none"}, "notes_on_the_results": {"notes": ["The conductivity isn't settled, since at 600 K the calculated widths of its phonons are on average 8.2% of their frequencies, and we trust this perturbation theory only up to 8%. Without four-phonon scattering, whose calculated rates are unsure once they are so high, the mean width would be 5.4%. The fitted force constants give no imaginary phonon.", "The solution itself came to 0.82 W/(m K), as a mean over directions. That and the figures below may be far off, and count as no values. In our tests, crystals that were too anharmonic mostly came out at 0.4 to 0.9 times their measured conductivities, but CuI at 4 times. The force constants were fitted to the forces in 70 randomly displaced supercells, with Born charges found by perturbation theory with r²SCAN.", "By direction, the solution came to 0.58 W/(m K) along a, 0.99 along b and 0.88 along c.", "The heat capacity is 2.55 MJ/(m³ K). In displacements as large as classical thermal motion's, the cubic forces are 21% of the harmonic ones. The strongest bonds set that figure, which says little of a loosely held atom. Over all the modes, most of which carry little heat, the phonons' widths are on average 8.2% of their frequencies, and would be 5.4% without four-phonon scattering. Four-phonon collisions make 21% of the scattering of those that carry the heat.", "Half of the heat is carried by phonons below 44 cm⁻¹, and nine tenths below 458, in a spectrum that reaches 920 and whose widest gap runs from 557 to 650. Half is carried by free paths of over 2.9 nm, in modes that hold 0.91% of the heat capacity. Half is carried by phonons that are faster than 1.9 km/s, and half by those that live longer than 1.6 ps. These medians follow whichever modes still carry the heat, so more scattering can raise them.", "By frequency, in steps of 100 cm⁻¹ from zero, the shares of the heat are 73, 7, 5, 5, 2, 1, 1, 2 and 5%. By branch, counted from the lowest at each wavevector, the first 6 carry 17, 22, 19, 2, 1 and 1%, and the other 102 together 38%.", "These are the 8 modes with the largest shares of the heat on this mesh of 175 wavevectors, each with its number of equivalent wavevectors, its frequency, speed and lifetime, and their joint share: branch 3 at q = (0, 0, 1/5), ×2, 32 cm⁻¹, 3.8 km/s, 4.0 ps, 3.2%; branch 3 at q = (0, 1/5, 0), ×2, 30 cm⁻¹, 4.2 km/s, 4.3 ps, 3.2%; branch 3 at q = (1/7, 0, 0), ×2, 32 cm⁻¹, 4.0 km/s, 3.9 ps, 3.1%; branch 2 at q = (1/7, 1/5, 0), ×4, 25 cm⁻¹, 2.5 km/s, 5.0 ps, 2.5%; branch 3 at q = (1/7, 1/5, 0), ×4, 41 cm⁻¹, 3.6 km/s, 2.3 ps, 2.4%; branch 2 at q = (0, 1/5, 0), ×2, 19 cm⁻¹, 2.8 km/s, 6.3 ps, 2.1%; branch 2 at q = (0, 1/5, 1/5), ×4, 23 cm⁻¹, 2.0 km/s, 5.6 ps, 2.0%; branch 2 at q = (0, 0, 1/5), ×2, 22 cm⁻¹, 2.7 km/s, 4.5 ps, 1.8%. The modes nearest Γ also stand for the longer waves that the mesh misses, so their shares, and those of the lowest frequencies, depend on the mesh. The four-phonon rates are sampled at random, so the lifetime and share of a mode that is scattered mostly that way can be far off.", "It would be 14% higher without four-phonon scattering, the same with one isotope of each element, and the same by relaxation times. Tunnelling between modes gives 60% of it, or 0.49 W/(m K), which is left out of the shares of the heat above. Our own correction for the longest sound waves, which phono3py's mesh samples poorly, gives 6% of the conductivity. In grains of 100 nm, whose walls scatter every phonon, it is 0.80 W/(m K), or 98% as much. That includes 0.49 W/(m K) of tunnelling, which was calculated again with the walls' scattering added to the modes' widths. Of the heat in those grains, tunnelling aside, half is carried below 45 cm⁻¹ and nine tenths below 527, and the lowest three branches carry 55%. With tunnelling, the conductivity within such a grain is 0.56 W/(m K) along a, 0.97 along b and 0.86 along c. Tunnelling isn't calculated again for the mean values without four-phonon scattering and with one isotope of each element, but is held at 0.49 W/(m K).", "By the fitted force constants, the lowest optical mode at Γ is 57 cm⁻¹, moving the atoms mostly along a, with 75% of its kinetic energy on Ba; and the lowest mode of the waves that double the cell, at q = (0, 1/2, 0), is 34 cm⁻¹, moving the atoms mostly along a, with 38% of its kinetic energy on Ba, 23% on O, 22% on Mo and 17% on Se. Under 40 cm⁻¹ the fit can be off by tens of cm⁻¹, and can hide a weak instability. A mode can be low because its atoms are heavy, so these shares needn't show which atom is held most loosely.", "At 600 K its phonons are strongly damped. Heat then also shifts their frequencies, which is left out, and can change the value by a third or more.", "A separate calculation of its harmonic spectrum, by frozen waves, found no imaginary mode at its own wavevectors."]}, "run_times": {"this_property": ["Drawing of randomly displaced supercells: 5 s on 4 vCPUs (AMD EPYC).", "r²SCAN single point, 74 runs: from 9 s (108 atoms, 2 k-points) to 60 s (180 atoms, 4 k-points) on 16 vCPUs, summing to 29 min.", "r²SCAN DFPT permittivity and Born charges with their ground state (36 atoms, 24 k-points, further k-points of its own for the field's response): 37 s on 16 vCPUs (AMD EPYC).", "phono3py and FourPhonon, phonon Boltzmann transport with three-phonon scattering and randomly sampled four-phonon processes, after a fit of force constants to given forces (36 atoms, 175 three-phonon q-points): 23 min on 16 vCPUs (AMD EPYC).", "Together these used 14 vCPU-hours."]}}